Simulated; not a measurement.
{"series": "Permittivity and gap: perovskite BaTiO₃ with 1 Al for Ti in 8 formula units, made neutral, in the lowest arrangement found, stress-free", "what_changes": "what makes it neutral", "about": "These values are gathered from the members' own records, and the series may have further members that aren't given here. A pair of members is compared in the methods that have both. The methods disagree on it if two put it in opposite orders, each by more than any stated margin, and it's otherwise too close to tell if one is within that margin. Signs are counted likewise. A percentage is null where the mean size is within the margin. Agreement between methods doesn't show that they're right.", "quantities": [{"quantity": "1000 over the mean static permittivity", "methods_and_checks": ["DFT in VASP at 0 K, in small ordered cells, from structures that the learned potential PET-MAD proposed. Each functional has its own relaxations. A ferroelectric cell's permittivity is that of one frozen domain. So a dopant or strain that makes it more polar can lower it here, and yet raise it at room temperature, by bringing the Curie point nearer. No such permittivity has a check against measurements. Of the checks against measurements that bear on such cells, r²SCAN+rVV10 passed 2 and missed 3, as the members' records say. It missed the check of changes with doping and alloying. A doped cell is one arrangement in one shape of cell, either of which can decide the sign of a change."], "members": [{"member": "1 F for O", "note": "By formal charges, its ions' shifts give a polarisation in µC/cm² of 19 in r²SCAN+rVV10, 18.5 in PBEsol and 14.4 in the LDA. Its own record lists a doubt.", "r²SCAN+rVV10": 9.4, "PBEsol": 8.3, "LDA": 1.4}, {"member": "1 Nb for Ti", "note": "As the cell repeats, its added Nb and Al atoms form endless rows of sites under 4 Å apart. By formal charges, its ions' shifts give a polarisation in µC/cm² of 14.5 in r²SCAN+rVV10, 14 in PBEsol and 10 in the LDA. Its own record lists a doubt.", "r²SCAN+rVV10": 14.8, "PBEsol": 13.9, "LDA": 10.6}, {"member": "1 Ta for Ti", "note": "As the cell repeats, its added Ta and Al atoms form endless rows of sites under 4 Å apart. By formal charges, its ions' shifts give a polarisation in µC/cm² of 14.2 in r²SCAN+rVV10, 13.7 in PBEsol and 9.9 in the LDA. Its own record lists a doubt.", "r²SCAN+rVV10": 16.9, "PBEsol": 15.4, "LDA": 11.2}, {"member": "1 interstitial H", "note": "By formal charges, its ions' shifts give a polarisation in µC/cm² of 20.3 in r²SCAN+rVV10, 19.9 in PBEsol and 15.7 in the LDA. Its own record lists a doubt.", "r²SCAN+rVV10": 9.8, "PBEsol": 9.9, "LDA": 10.1}], "agreement": {"margin": 0.4, "all methods": {"on_each_member's_sign": {"agree": 4, "disagree": 0}, "on_each_pair's_order": {"agree": 5, "disagree": 0, "too_close_to_tell": 1}}, "PBEsol against r²SCAN+rVV10": {"on_each_member's_sign": {"agree": 4, "disagree": 0}, "on_each_pair's_order": {"agree": 5, "disagree": 0, "too_close_to_tell": 1}, "mean_difference": -0.85, "mean_absolute_difference_as_percent_of_the_mean_size": 7.1, "mean_absolute_difference_in_changes_between_members_as_percent_of_their_mean_size": 18.2}, "LDA against r²SCAN+rVV10": {"on_each_member's_sign": {"agree": 4, "disagree": 0}, "on_each_pair's_order": {"agree": 5, "disagree": 0, "too_close_to_tell": 1}, "mean_difference": -4.4, "mean_absolute_difference_as_percent_of_the_mean_size": 35.8, "mean_absolute_difference_in_changes_between_members_as_percent_of_their_mean_size": 96.0}}}, {"quantity": "the permittivity between fields of ±1 MV/cm along the most polarisable axis", "methods_and_checks": ["DFT in VASP at 0 K, in small ordered cells, from structures that the learned potential PET-MAD proposed. Each functional has its own relaxations. Of the checks against measurements that bear on such cells, r²SCAN+rVV10 passed none and missed 1, as the members' records say. A doped cell is one arrangement in one shape of cell, either of which can decide the sign of a change."], "members": [{"member": "1 F for O", "note": "The field switches it in every functional. Its own record lists a doubt.", "r²SCAN+rVV10": 171.0, "PBEsol": 169.0, "LDA": 147.0}, {"member": "1 Nb for Ti", "note": "As the cell repeats, its added Nb and Al atoms form endless rows of sites under 4 Å apart. The field switches it in every functional. Its own record lists a doubt.", "r²SCAN+rVV10": 121.0, "PBEsol": 122.0, "LDA": 168.0}, {"member": "1 Ta for Ti", "note": "As the cell repeats, its added Ta and Al atoms form endless rows of sites under 4 Å apart. The field switches it in every functional. Its own record lists a doubt.", "r²SCAN+rVV10": 108.0, "PBEsol": 108.0, "LDA": 160.0}, {"member": "1 interstitial H", "note": "Its own record lists a doubt.", "r²SCAN+rVV10": 135.0, "PBEsol": 133.0, "LDA": 121.0}], "agreement": {"margin": 4.4, "all methods": {"on_each_member's_sign": {"agree": 4, "disagree": 0}, "on_each_pair's_order": {"agree": 2, "disagree": 4}}, "PBEsol against r²SCAN+rVV10": {"on_each_member's_sign": {"agree": 4, "disagree": 0}, "on_each_pair's_order": {"agree": 6, "disagree": 0}, "mean_difference": -0.75, "mean_absolute_difference_as_percent_of_the_mean_size": 0.9, "mean_absolute_difference_in_changes_between_members_as_percent_of_their_mean_size": 5.4}, "LDA against r²SCAN+rVV10": {"on_each_member's_sign": {"agree": 4, "disagree": 0}, "on_each_pair's_order": {"agree": 2, "disagree": 4}, "mean_difference": 15.2, "mean_absolute_difference_as_percent_of_the_mean_size": 25.6, "mean_absolute_difference_in_changes_between_members_as_percent_of_their_mean_size": 142.4}}}, {"quantity": "the gap, in eV", "methods_and_checks": ["DFT in VASP at 0 K, in small ordered cells, from structures that the learned potential PET-MAD proposed. Each functional has its own relaxations, but for the hybrids and any G₀W₀, which are on the r²SCAN+rVV10 structures. Of the checks against measurements that bear on such cells, HSE06 passed 1 and missed none, as the members' records say. A doped cell is one arrangement in one shape of cell, either of which can decide the sign of a change."], "members": [{"member": "1 F for O", "note": "Its own record lists a doubt.", "r²SCAN+rVV10": 2.23, "PBEsol": 1.86, "LDA": 1.7, "HSE06": 3.36, "dielectric-dependent hybrid": 3.43}, {"member": "1 Nb for Ti", "note": "As the cell repeats, its added Nb and Al atoms form endless rows of sites under 4 Å apart. Its own record lists a doubt.", "r²SCAN+rVV10": 2.24, "PBEsol": 1.88, "LDA": 1.79, "HSE06": 3.31, "dielectric-dependent hybrid": 3.37}, {"member": "1 Ta for Ti", "note": "As the cell repeats, its added Ta and Al atoms form endless rows of sites under 4 Å apart. Its own record lists a doubt.", "r²SCAN+rVV10": 2.35, "PBEsol": 1.99, "LDA": 1.9, "HSE06": 3.45, "dielectric-dependent hybrid": 3.52}, {"member": "1 interstitial H", "note": "Its own record lists a doubt.", "r²SCAN+rVV10": 2.37, "PBEsol": 1.99, "LDA": 1.85, "HSE06": 3.49, "dielectric-dependent hybrid": 3.57}], "agreement": {"margin": 0.02, "all methods": {"on_each_member's_sign": {"agree": 4, "disagree": 0}, "on_each_pair's_order": {"agree": 4, "disagree": 2}}, "PBEsol against r²SCAN+rVV10": {"on_each_member's_sign": {"agree": 4, "disagree": 0}, "on_each_pair's_order": {"agree": 4, "disagree": 0, "too_close_to_tell": 2}, "mean_difference": -0.368, "mean_absolute_difference_as_percent_of_the_mean_size": 16.0, "mean_absolute_difference_in_changes_between_members_as_percent_of_their_mean_size": 13.2}, "LDA against r²SCAN+rVV10": {"on_each_member's_sign": {"agree": 4, "disagree": 0}, "on_each_pair's_order": {"agree": 4, "disagree": 0, "too_close_to_tell": 2}, "mean_difference": -0.488, "mean_absolute_difference_as_percent_of_the_mean_size": 21.2, "mean_absolute_difference_in_changes_between_members_as_percent_of_their_mean_size": 58.5}, "HSE06 against r²SCAN+rVV10": {"on_each_member's_sign": {"agree": 4, "disagree": 0}, "on_each_pair's_order": {"agree": 4, "disagree": 0, "too_close_to_tell": 2}, "mean_difference": 1.1, "mean_absolute_difference_as_percent_of_the_mean_size": 48.1, "mean_absolute_difference_in_changes_between_members_as_percent_of_their_mean_size": 37.7}, "dielectric-dependent hybrid against r²SCAN+rVV10": {"on_each_member's_sign": {"agree": 4, "disagree": 0}, "on_each_pair's_order": {"agree": 4, "disagree": 0, "too_close_to_tell": 2}, "mean_difference": 1.17, "mean_absolute_difference_as_percent_of_the_mean_size": 51.1, "mean_absolute_difference_in_changes_between_members_as_percent_of_their_mean_size": 45.3}}}]}